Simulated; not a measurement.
{"formula": "C11H13BrN2O2", "space_group": "P2_1", "property": "electric field gradients and quadrupole couplings", "method": {"name": "r²SCAN+rVV10", "program": "dft", "known_error": "In our tests on 74 crystals, 83 quadrupole couplings of various elements lay typically 10% from the measured ones, and within 25% four times in five, though small ones can be far off."}, "notes": ["The gradients are for atoms at rest. Vzz is the tensor's principal value of largest size. A coupling is the size of eQVzz/h, for the isotope's tabulated quadrupole moment Q (Stone, IAEA, INDC(NDS)-0833, 2021). A site's number counts its element's sites in the structure's order.", "Our tests had no ²H, and no ¹⁴N in a molecule. Where water or a CH₃, NH₃ or NH₄ group turns, a measured coupling is an average, and can be far smaller.", "The remaining notes are on the crystal's structure and ground state.", "In a crystal of molecules, the gap in r²SCAN+rVV10 was typically 35 to 45% narrower than by G₀W₀ in our tests."], "caution": "Some of these results are doubtful; see the notes after them.", "values": {"sites": {"C1": {"Vzz_1e21_V_per_m2": 2.11, "asymmetry": 0.34}, "C2": {"Vzz_1e21_V_per_m2": -2.59, "asymmetry": 0.07}, "C3": {"Vzz_1e21_V_per_m2": 2.94, "asymmetry": 0.17}, "C4": {"Vzz_1e21_V_per_m2": 2.21, "asymmetry": 0.29}, "C5": {"Vzz_1e21_V_per_m2": 0.8, "asymmetry": 0.77}, "C6": {"Vzz_1e21_V_per_m2": -2.46, "asymmetry": 0.14}, "C7": {"Vzz_1e21_V_per_m2": 1.33, "asymmetry": 0.81}, "C8": {"Vzz_1e21_V_per_m2": 2.31, "asymmetry": 0.26}, "C9": {"Vzz_1e21_V_per_m2": 3.48, "asymmetry": 0.4}, "C10": {"Vzz_1e21_V_per_m2": 2.5, "asymmetry": 0.1}, "C11": {"Vzz_1e21_V_per_m2": 3.79, "asymmetry": 0.75}, "H1": {"Vzz_1e21_V_per_m2": 2.63, "asymmetry": 0.03, "isotope": "2H", "quadrupole_coupling_size_MHz": 0.182, "highest_NQR_line_MHz": 0.138}, "H2": {"Vzz_1e21_V_per_m2": 2.61, "asymmetry": 0.03, "isotope": "2H", "quadrupole_coupling_size_MHz": 0.18, "highest_NQR_line_MHz": 0.136}, "H3": {"Vzz_1e21_V_per_m2": 2.77, "asymmetry": 0.07, "isotope": "2H", "quadrupole_coupling_size_MHz": 0.192, "highest_NQR_line_MHz": 0.147}, "H4": {"Vzz_1e21_V_per_m2": 3.49, "asymmetry": 0.16, "isotope": "2H", "quadrupole_coupling_size_MHz": 0.241, "highest_NQR_line_MHz": 0.19}, "H5": {"Vzz_1e21_V_per_m2": 2.89, "asymmetry": 0.08, "isotope": "2H", "quadrupole_coupling_size_MHz": 0.2, "highest_NQR_line_MHz": 0.153}, "H6": {"Vzz_1e21_V_per_m2": 2.65, "asymmetry": 0.03, "isotope": "2H", "quadrupole_coupling_size_MHz": 0.183, "highest_NQR_line_MHz": 0.139}, "H7": {"Vzz_1e21_V_per_m2": 3.05, "asymmetry": 0.01, "isotope": "2H", "quadrupole_coupling_size_MHz": 0.211, "highest_NQR_line_MHz": 0.159}, "H8": {"Vzz_1e21_V_per_m2": 2.89, "asymmetry": 0.11, "isotope": "2H", "quadrupole_coupling_size_MHz": 0.199, "highest_NQR_line_MHz": 0.155}, "H9": {"Vzz_1e21_V_per_m2": 2.57, "asymmetry": 0.07, "isotope": "2H", "quadrupole_coupling_size_MHz": 0.177, "highest_NQR_line_MHz": 0.136}, "H10": {"Vzz_1e21_V_per_m2": 2.74, "asymmetry": 0.04, "isotope": "2H", "quadrupole_coupling_size_MHz": 0.19, "highest_NQR_line_MHz": 0.144}, "H11": {"Vzz_1e21_V_per_m2": 2.91, "asymmetry": 0.09, "isotope": "2H", "quadrupole_coupling_size_MHz": 0.201, "highest_NQR_line_MHz": 0.155}, "H12": {"Vzz_1e21_V_per_m2": 2.93, "asymmetry": 0.07, "isotope": "2H", "quadrupole_coupling_size_MHz": 0.203, "highest_NQR_line_MHz": 0.155}, "H13": {"Vzz_1e21_V_per_m2": 2.88, "asymmetry": 0.07, "isotope": "2H", "quadrupole_coupling_size_MHz": 0.199, "highest_NQR_line_MHz": 0.152}, "O1": {"Vzz_1e21_V_per_m2": 12.9, "asymmetry": 0.23, "isotope": "17O", "quadrupole_coupling_size_MHz": 7.98, "highest_NQR_line_MHz": 2.37}, "O2": {"Vzz_1e21_V_per_m2": -14.4, "asymmetry": 0.1, "isotope": "17O", "quadrupole_coupling_size_MHz": 8.94, "highest_NQR_line_MHz": 2.68}, "N1": {"Vzz_1e21_V_per_m2": -6.47, "asymmetry": 0.14, "isotope": "14N", "quadrupole_coupling_size_MHz": 3.2, "highest_NQR_line_MHz": 2.51}, "N2": {"Vzz_1e21_V_per_m2": 2.13, "asymmetry": 0.28, "isotope": "14N", "quadrupole_coupling_size_MHz": 1.05, "highest_NQR_line_MHz": 0.864}, "Br": {"Vzz_1e21_V_per_m2": 8.53, "asymmetry": 0.87, "Vzz_axis": "towards a neighbouring H", "isotope": "79Br", "quadrupole_coupling_size_MHz": 63.6, "highest_NQR_line_MHz": 35.6}}}, "structure": {"cell": {"a": 7.499, "b": 5.329, "c": 14.343, "beta": 101.89}, "sites": [["C", "2a", 0.0126, 0, 0.1593], ["C", "2a", 0.0123, 0.7167, 0.8996], ["C", "2a", 0.1392, 0.3563, 0.8319], ["C", "2a", 0.1835, 0.793, 0.9493], ["C", "2a", 0.2036, 0.98, 0.1993], ["C", "2a", 0.2853, 0.1801, 0.164], ["C", "2a", 0.293, 0.7741, 0.2629], ["C", "2a", 0.3092, 0.4321, 0.8808], ["C", "2a", 0.3617, 0.843, 0.3679], ["C", "2a", 0.3316, 0.6472, 0.9388], ["C", "2a", 0.5, 0.0534, 0.382], ["H", "2a", 0.1141, 0.7692, 0.4062], ["H", "2a", 0.1452, 0.0782, 0.3906], ["H", "2a", 0.1252, 0.1912, 0.7867], ["H", "2a", 0.1822, 0.4725, 0.0669], ["H", "2a", 0.2005, 0.961, 0.9928], ["H", "2a", 0.1984, 0.6173, 0.2609], ["H", "2a", 0.2563, 0.9323, 0.4875], ["H", "2a", 0.271, 0.6379, 0.6488], ["H", "2a", 0.4279, 0.6776, 0.4045], ["H", "2a", 0.4119, 0.7008, 0.2388], ["H", "2a", 0.4275, 0.231, 0.1757], ["H", "2a", 0.4284, 0.3247, 0.8736], ["H", "2a", 0.4672, 0.7012, 0.9756], ["O", "2a", 0.3639, 0.5005, 0.6595], ["O", "2a", 0.4846, 0.2441, 0.4266], ["N", "2a", 0.1562, 0.3216, 0.1049], ["N", "2a", 0.2107, 0.9116, 0.4153], ["Br", "2a", 0.0553, 0.9097, 0.622]], "relaxed_in": "r²SCAN+rVV10", "starting_structure": "a measured one from the Crystallography Open Database"}, "ground_state": {"method": "r²SCAN+rVV10", "program": "dft", "energy_above_hull_meV_per_atom": 155, "magnetic_order": "none"}, "notes_on_the_results": {"notes": ["By Löwdin's projections, Br's p orbital along the axis of Vzz holds 1.82 electrons, and the two across it 1.92 each on average. These counts move charge from anions to cations, so they compare only between sites with like neighbours, and to about 0.03 electron. In our tests an imbalance of under 0.2 electron followed the gradient poorly.", "Where the asymmetry is near 1, Vzz's sign and axis say little."]}, "run_times": {"this_property": ["r²SCAN+rVV10 single point with electric field gradients (58 atoms, 80 k-points): 26 s on 16 vCPUs (AMD EPYC).", "r²SCAN+rVV10 single point (58 atoms, 80 k-points): 26 s on 16 vCPUs (AMD EPYC).", "Together these used 14 vCPU-minutes."]}}